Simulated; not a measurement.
{"material": "amorphous Ta₈₂La₁₈ oxide", "family": "optical oxide films and glasses", "design": {"base": "Ta", "second": "La", "second_percent": 18, "third": null, "third_percent": 0, "fourth": null, "fourth_percent": 0}, "nominal_atomic_percent": {"La": 5.42, "O": 69.88, "Ta": 24.7}, "method": "One cell of this glass, which learned potentials quenched from the melt and DFT then relaxed. One cell's values scatter about the glass's. Springs kept the hot anions from pairing. So fast a quench leaves more disorder than a real glass has, and the composition may really crystallise or unmix. VASP then calculated the cells in r²SCAN+rVV10 at one k-point, without spin. A cell counts as relaxed if no force is over 0.15 eV/Å. A learned potential proposes how the ions follow a strain or a field, and directions in which it slides are pinned. That can leave one cell's modulus a fifth too high. The moduli are Voigt's averages, an upper bound. Neighbours are counted within 1.32 times the cation's usual distance to its three nearest anions, and their means are over the cations. The mean bond length averages each kind of bond's median. The formation energy is from the elements' crystals and molecules, whose runs had their own cutoff and k-meshes, with no correction. The electrons' responses are plain r²SCAN's. The spectrum is of independent electrons on a finer mesh, with the empty bands raised by HSE06's shift. Tauc's line is fitted where α is 30,000 to 200,000 per cm, and no gap is given where it ends well below the cells' lowest transitions. The index is at 633 nm, from ε∞ in a finite field, with that spectrum's dispersion.", "check_against_measurements": {"summary": "Against measurements on dense films and bulk glasses of oxides and oxynitrides, this method's mean error, and its root-mean-square error in a change, were: density 1% low and 5% (45 cases); Young's modulus 18% low and 21% (29 cases); index 1% high and 3% (34 cases); dielectric constant κ 3% low and 37% (76 cases); Tauc gap 13% low and 23% (31 cases, and 1 with no value). Over amorphous materials of all sorts, they were 1% high and 2% for 50 bond lengths, and 1% high and 13% for 53 coordination numbers. No formation energy or thermal conductivity was compared.", "properties": {"density": {"bar": "met", "least_change_taken_as_resolved": "12%"}, "Young's modulus": {"bar": "missed, with an error in a change of 21% (23% among films), against a bar of 11% and 64% for predicting no change", "least_change_taken_as_resolved": "26%"}, "refractive index": {"bar": "missed, with an error in a change of 4.1% among films, against a bar of 3.5% and 19% for predicting no change", "least_change_taken_as_resolved": "7%"}, "dielectric constant κ": {"bar": "missed, with an error in a change of 37% (45% among films), against a bar of 15% and 90% for predicting no change", "least_change_taken_as_resolved": "57%"}, "Tauc gap": {"bar": "missed, with an error in a change of 23%, against a bar of 9% and 39% for predicting no change", "least_change_taken_as_resolved": "26%"}, "mean bond length": {"bar": "missed, with an error in a change of 2.7% among films, against a bar of 2% and 22% for predicting no change", "least_change_taken_as_resolved": "4%"}, "mean coordination number": {"bar": "missed, with an error in a change of 13% (15% among films), against a bar of 10% and 69% for predicting no change", "least_change_taken_as_resolved": "17%"}}}, "atoms_in_the_cell": {"La": 5, "O": 70, "Ta": 25}, "density_g_per_cm3": 6.984, "youngs_modulus_gpa": 74.006, "mean_coordination": 5.767, "mean_bond_length_angstrom": 2.061, "formation_energy_ev_per_atom": -3.144, "static_dielectric_constant": 17.68, "refractive_index": 2.023, "tauc_gap_ev": 4.836, "bulk_modulus_gpa": 61.458, "shear_modulus_gpa": 28.479, "electronic_dielectric_constant": 3.941, "hse06_gap_between_levels_at_gamma_ev": 4.752, "failures": [], "structure_from_the_learned_potential": {"cubic_cell_side_angstrom": 11.507, "positions_angstrom": {"La": [[0.715, 6.622, 1.74], [7.356, 4.797, 3.958], [9.681, 4.421, 0.238], [3.432, 11.347, 6.303], [3.83, 0.985, 10.259]], "O": [[3.986, 7.436, 10.643], [2.646, 3.741, 6.024], [1.821, 6.914, 8.971], [1.235, 0.662, 6.843], [0.133, 3.859, 1.809], [5.364, 4.727, 2.336], [5.94, 7.378, 8.625], [4.802, 11.184, 8.315], [10.079, 10.227, 10.481], [0.584, 8.71, 0.318], [5.831, 9.473, 10.251], [6.314, 6.574, 5.141], [3.854, 2.566, 8.617], [7.449, 8.182, 3.118], [3.886, 8.72, 7.999], [6.085, 9.802, 1.438], [10.995, 3.097, 6.816], [0.279, 4.272, 4.608], [4.644, 1.87, 6.175], [0.452, 5.256, 11.037], [10.099, 4.496, 9.241], [7.681, 4.885, 8.236], [7.596, 9.899, 8.042], [3.298, 9.043, 1.555], [1.332, 4.461, 8.239], [0.959, 11.124, 10.52], [4.054, 5.402, 8.046], [11.184, 8.318, 6.784], [2.817, 5.8, 1.347], [1.613, 7.989, 3.468], [7.355, 10.354, 4.358], [8.291, 7.936, 10.323], [6.929, 0.455, 6.496], [10.149, 6.807, 0.765], [10.547, 0.958, 8.574], [1.65, 6.425, 5.979], [10.897, 5.698, 7.177], [8.915, 9.254, 1.082], [2.669, 3.107, 2.399], [7.992, 5.488, 1.884], [6.799, 2.521, 4.253], [5.885, 9.388, 6.287], [8.94, 5.391, 5.782], [7.595, 0.392, 1.962], [8.371, 2.77, 6.751], [5.897, 3.985, 6.565], [1.204, 10.385, 2.349], [5.903, 1.091, 11.079], [10.862, 7.181, 4.541], [4.736, 8.551, 3.79], [2.656, 9.064, 5.489], [9.027, 1.241, 10.99], [0.048, 2.011, 11.243], [3.357, 11.103, 3.993], [8.824, 7.156, 7.865], [8.408, 8.498, 5.669], [7.635, 5.467, 10.712], [7.466, 3.264, 0.775], [5.031, 4.481, 11.355], [9.726, 10.662, 3.034], [9.335, 3.375, 3.227], [9.664, 11.28, 6.329], [2.351, 0.637, 0.824], [10.795, 7.363, 9.683], [0.259, 1.384, 2.427], [5.867, 7.202, 0.781], [0.338, 10.057, 4.863], [2.798, 3.096, 11.393], [11.033, 1.343, 4.693], [3.436, 10.105, 10.934]], "Ta": [[9.747, 7.212, 6.147], [4.121, 3.675, 7.217], [0.24, 5.751, 9.299], [1.814, 10.161, 0.447], [11.056, 3.014, 3.442], [1.023, 4.687, 6.387], [6.486, 5.432, 0.76], [10.722, 0.468, 10.328], [0.945, 8.14, 5.341], [1.495, 2.305, 1.034], [11.373, 11.192, 3.489], [3.769, 4.279, 1.297], [3.078, 9.356, 3.518], [5.704, 9.56, 8.332], [3.653, 7.086, 8.874], [11.024, 1.185, 6.706], [9.254, 4.322, 7.414], [7.992, 10.452, 6.239], [6.394, 8.308, 4.703], [7.821, 9.943, 2.387], [6.555, 2.243, 5.998], [7.573, 6.631, 9.121], [7.446, 1.461, 0.468], [4.924, 8.841, 0.279], [9.951, 8.342, 11.124]]}}, "structure_relaxed_by_dft": {"cubic_cell_side_angstrom": 11.465, "positions_angstrom": {"La": [[0.669, 6.599, 1.772], [7.313, 4.739, 3.95], [9.661, 4.334, 0.22], [3.421, 11.254, 6.298], [3.817, 0.997, 10.206]], "O": [[3.977, 7.4, 10.598], [2.64, 3.726, 5.94], [1.814, 6.891, 8.915], [1.232, 0.644, 6.861], [0.145, 3.842, 1.797], [5.347, 4.749, 2.364], [5.898, 7.376, 8.594], [4.792, 11.159, 8.302], [9.992, 10.242, 10.477], [0.53, 8.697, 0.29], [5.849, 9.458, 10.241], [6.3, 6.525, 5.158], [3.847, 2.583, 8.576], [7.433, 8.126, 3.118], [3.857, 8.734, 7.966], [6.041, 9.773, 1.47], [10.97, 3.099, 6.768], [0.257, 4.299, 4.568], [4.616, 1.844, 6.141], [0.446, 5.233, 11.002], [10.071, 4.454, 9.196], [7.627, 4.822, 8.218], [7.596, 9.842, 8.033], [3.275, 9.03, 1.526], [1.339, 4.412, 8.208], [0.939, 11.109, 10.444], [4.053, 5.406, 7.952], [11.154, 8.266, 6.778], [2.791, 5.828, 1.387], [1.609, 7.974, 3.463], [7.307, 10.315, 4.343], [8.262, 7.902, 10.259], [6.887, 0.419, 6.502], [10.097, 6.763, 0.739], [10.461, 1.018, 8.547], [1.668, 6.396, 5.958], [10.86, 5.676, 7.148], [8.877, 9.195, 1.082], [2.685, 3.101, 2.41], [7.996, 5.481, 1.916], [6.775, 2.446, 4.204], [5.873, 9.351, 6.278], [8.915, 5.35, 5.743], [7.579, 0.393, 1.975], [8.355, 2.726, 6.707], [5.896, 3.957, 6.483], [1.187, 10.331, 2.322], [5.889, 1.059, 11.036], [10.834, 7.172, 4.509], [4.718, 8.498, 3.75], [2.684, 9.018, 5.478], [9.016, 1.381, 11.005], [0.075, 2.039, 11.197], [3.318, 11.081, 3.978], [8.771, 7.079, 7.814], [8.383, 8.46, 5.649], [7.645, 5.427, 10.683], [7.349, 3.285, 0.843], [5.005, 4.526, 11.322], [9.697, 10.586, 3.046], [9.28, 3.333, 3.182], [9.64, 11.233, 6.303], [2.35, 0.626, 0.81], [10.749, 7.337, 9.624], [0.282, 1.375, 2.424], [5.878, 7.191, 0.763], [0.383, 10.038, 4.878], [2.796, 3.121, 11.364], [11.009, 1.352, 4.681], [3.417, 10.065, 10.851]], "Ta": [[9.726, 7.168, 6.112], [4.112, 3.665, 7.147], [0.25, 5.73, 9.256], [1.8, 10.139, 0.414], [11.007, 2.997, 3.437], [1.019, 4.651, 6.356], [6.494, 5.416, 0.777], [10.657, 0.509, 10.298], [0.971, 8.109, 5.349], [1.504, 2.308, 1.042], [11.345, 11.148, 3.489], [3.754, 4.312, 1.316], [3.066, 9.329, 3.489], [5.703, 9.526, 8.329], [3.654, 7.075, 8.814], [10.981, 1.179, 6.692], [9.213, 4.292, 7.386], [7.969, 10.385, 6.225], [6.365, 8.257, 4.69], [7.783, 9.907, 2.389], [6.533, 2.193, 5.955], [7.528, 6.588, 9.091], [7.398, 1.486, 0.502], [4.903, 8.809, 0.278], [9.924, 8.322, 11.086]]}}, "run_times": ["melt and quench on the learned potential PET-MAD-S 1.6 (with VASP's single points, to correct its pressure), 6 runs (99 to 100 atoms): 5,688 to 19,646 s each on 4 vCPUs (AMD EPYC, Intel Xeon).", "r²SCAN+rVV10 relaxation in VASP, 6 runs (99 to 100 atoms): 808 to 6,715 s each on 16 vCPUs (AMD EPYC, Intel Xeon).", "r²SCAN response to a field in VASP, 4 runs (99 to 100 atoms): 1,628 to 3,655 s each on 16 vCPUs (AMD EPYC, Intel Xeon).", "r²SCAN+rVV10 force constants in VASP, 4 runs (99 to 100 atoms): 918 to 1,286 s each on 16 vCPUs (AMD EPYC).", "r²SCAN+rVV10 elastic constants in VASP, 6 runs (99 to 100 atoms): 1,103 to 1,906 s each on 16 vCPUs (AMD EPYC, Intel Xeon).", "HSE06 levels in VASP, 4 runs (99 to 100 atoms): 325 to 589 s each on 16 vCPUs (AMD EPYC, Intel Xeon).", "r²SCAN optical spectrum in VASP, 4 runs (99 to 100 atoms): 743 to 1,320 s each on 16 vCPUs (AMD EPYC, Intel Xeon)."]}